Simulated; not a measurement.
{"formula": "Y2Ir5Zn5", "space_group": "Pmmm", "property": "Bader charges", "method": {"name": "r²SCAN, with Bader's analysis of the density", "program": "our DFT code", "known_error": "In our tests on over 100 crystals, our DFT code's and VASP's mean charges of an element differed by 0.01 e in the median, and by about 0.3 e at most, in perchlorates, where our DFT code's match a calculation with all the electrons."}, "notes": ["Sites are numbered by element in the order of the structure's list, and are given only where an element's atoms differ by 0.05 e or more.", "A Bader charge is not an oxidation state: in a salt it's usually smaller, and in an alloy it also counts how the atoms share the space.", "Our own script averages the atoms' charges, and gives any maximum of the density on a bond between two like atoms of a non-metal or metalloid to those atoms.", "Electrons between the atoms, as in an electride, count as an atom's unless the density has a maximum there.", "The values leave out spin–orbit coupling."], "values": {"mean_charges_e": {"Y": 1.86, "Ir": -0.96, "Zn": 0.22}, "charges_of_unlike_sites_e": {"Ir1": -0.78, "Ir2": -1.01, "Zn1": 0.15, "Zn2": 0.32, "Zn3": 0.16}, "mean_basin_volumes_Å3": {"Y": 15.3, "Ir": 21.4, "Zn": 12.3}}, "structure": {"cell": {"a": 4.014, "b": 5.52, "c": 9.003}, "sites": [["Y", "1a", 0, 0, 0], ["Y", "1g", 0, 0.5, 0.5], ["Ir", "1d", 0.5, 0, 0.5], ["Ir", "4v", 0.5, 0.2542, 0.2484], ["Zn", "1f", 0.5, 0.5, 0], ["Zn", "2q", 0, 0, 0.329], ["Zn", "2r", 0, 0.5, 0.1695]], "relaxed_in": "r²SCAN", "starting_structure": "a calculated one from the Alexandria database"}, "ground_state": {"method": "r²SCAN", "program": "our DFT code", "energy_above_hull_meV_per_atom": 76, "magnetic_order": "none"}, "run_times": {"this_property": ["Our DFT code, r²SCAN single point with Bader charges (12 atoms, 432 k-points): 46 s on 4 vCPUs (AMD EPYC)."]}}